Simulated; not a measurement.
{"formula": "Bi2WO4(TeO3)2", "space_group": "C2/c", "property": "point defect", "of": {"defect": "F on O's site", "site": ["O", "8f", 0.2186, -0.0024, 0.4499]}, "method": {"name": "HSE06 supercell at one k-point, with the atoms held where r²SCAN+rVV10 left them after a search in PBEsol, and corrected for its size", "program": "VASP 6.6.1, with our DFT code for the band gap and the permittivities, and pydefect 0.10.1 for the correction"}, "notes": ["Only the nearest neighbours are listed, so longer bonds may be left out.", "In such a compound of Bi and W, HSE06's gap may be too wide as well as too narrow, and the levels' depths err with it.", "The remaining notes are on the crystal's structure and ground state.", "Without spin–orbit coupling, a wide gap in r²SCAN+rVV10 of an oxide of Bi is typically within about 10% of the measured edge of absorption.", "With spin–orbit coupling a gap in r²SCAN+rVV10 is usually too narrow, so it needn't be nearer the real one than the gap without."], "caution": "The crystal's structure or ground state is in some doubt; see the notes after the results.", "values": {"host_band_gap_eV": 3.9, "stable_charges": [1, -1], "transition_levels": [{"charges": "+1/-1", "above_valence_band_eV": 2.88, "below_conduction_band_eV": 1.02}]}, "structure": {"cell": {"a": 12.478, "b": 5.584, "c": 12.224, "beta": 91.19}, "sites": [["Bi", "8f", 0.0921, 0.2443, 0.0463], ["W", "4e", 0, 0.8142, 0.25], ["Te", "8f", 0.1928, 0.2682, 0.3581], ["O", "8f", 0.0021, 0.0961, 0.8998], ["O", "8f", 0.0761, 0.3942, 0.4383], ["O", "8f", 0.1101, 0.3849, 0.7409], ["O", "8f", 0.1156, 0.1096, 0.2453], ["O", "8f", 0.2186, -0.0024, 0.4499]], "relaxed_in": "r²SCAN+rVV10", "starting_structure": "a calculated one from the Materials Project"}, "ground_state": {"method": "r²SCAN+rVV10", "program": "our DFT code", "energy_above_hull_meV_per_atom": 0, "magnetic_order": "none"}, "notes_on_the_results": {"notes": ["Charges from +1 to −1 were calculated, in a supercell of 90 atoms whose images lie 10.4 Å apart. There, at one mean-value k-point, away from Γ, VASP relaxed 13 defect structures with PBEsol, and then, with r²SCAN+rVV10, the best at each charge that the defect held. A relaxation stops, often at its first step in the second functional, once it is predicted to gain under 4 meV more in the first or 8 meV in the second, and that gain is counted. One that runs out of steps may have up to 50 meV left. The size correction (after Kumagai and Oba) uses a static permittivity of 17 to 32 by axis. Of three sites it is on the one that is lowest at a charge of +1, by 0.19 and 0.20 eV in PBEsol. Its other charges were started only there, and on another site its levels may differ. Of the five sites that O has, only three were calculated.", "VASP then ran HSE06 on three of the defect's structures and on the perfect cell, with the atoms held. Those are the states that were stable in r²SCAN or might become so, and the hybrid hasn't tested any other charge. The valence-band top is the perfect cell's highest level, moved by r²SCAN's step from its k-point to the true top, and the gap of 3.9 eV is HSE06's by our DFT code. These values leave out spin–orbit coupling, which narrows the ground state's gap by 0.27 eV.", "As the Fermi level rises through the gap, the defect's charge goes from +1 to −1. (+1/−1) lies 2.88 eV above the valence-band top and 1.02 eV below the conduction-band bottom. It takes more than one electron at once (negative U), and there the charge 0 lies 0.33 eV higher.", "Counting from the valence-band top, the study from r²SCAN+rVV10's energies, in the same gap, has (+1/−1) at 2.73 eV.", "At a charge of +1, it has 1 Te at 2.18 Å and 1 Bi at 2.57 Å, where O had 1 Te at 1.90 Å and 1 Bi at 2.40 Å. At a charge of −1, it has 2 Bi at 2.37 to 2.42 Å, 5 O at 2.58 to 2.85 Å and 2 Te at 2.73 to 2.87 Å, where O had 1 Te at 1.90 Å, 1 Bi at 2.40 Å and 1 O at 2.81 Å, and lies 1.6 Å off the site.", "The remaining notes are on the crystal's structure and ground state.", "The ground state's band edges weren't searched for again with spin–orbit coupling, so its gap with that may be too wide."], "on_the_method": {"known_error": "Twenty donors' levels were 0.13 eV from measured ones on average, but the eight deeper than 0.1 eV were 0.3 off and the worst 1.2."}}, "run_times": {"this_property": ["Our DFT code, r²SCAN single point (30 atoms, 24 k-points): 17 s on 4 vCPUs (AMD EPYC).", "Our DFT code, r²SCAN single point (30 atoms, 108 k-points): 17 s on 16 vCPUs (AMD EPYC).", "Our DFT code, r²SCAN single point with band energies, 2 runs (30 atoms, 24 k-points): 10 s (bands at 44 k-points) and 10 s (bands at 12 k-points) on 16 vCPUs (AMD EPYC).", "Our DFT code, HSE06 single point with band energies (30 atoms, 24 k-points, bands at 1 k-point): 2.9 min on 16 vCPUs (AMD EPYC).", "Our DFT code, r²SCAN single point with band energies (30 atoms, 60 k-points, bands at 4 k-points): 19 s on 16 vCPUs (Intel Xeon).", "Our DFT code, r²SCAN DFPT Γ-point phonons, permittivity and Born charges with their ground state (30 atoms, 24 k-points, further k-points of its own for the field's response): 1.8 min on 16 vCPUs (Intel Xeon).", "pydefect, finite-size charge corrections, 14 runs: 2 to 3 s each on 4 vCPUs, summing to 31 s.", "Its runs, timed or not, include those on the perfect crystal, and the semilocal search for the defect's structures."]}}